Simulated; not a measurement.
{"material": "amorphous Fe₉₁Ta₉", "nominal_atomic_percent": {"Fe": 91.0, "Ta": 9.0}, "how_its_cells_were_made": "The learned potential PET-OMat-S 1.0 cooled 4 melts of about 101 atoms (starting temperature 1600 to 1900 K) at 13 to 140 K/ps, with its pressure corrected to DFT's, to 45% of their starting temperature, and then to 300 K in a few ps. VASP, in r²SCAN at one k-point, with collinear spin from a ferromagnetic start, then relaxed each glass's atoms and volume at 0 K. So fast a quench leaves more disorder than a real glass has, and the composition may really crystallise or unmix.", "cell": "Number 4 of 4. One cell's values scatter about the glass's.", "atoms_in_the_cell": {"Fe": 90, "Ta": 8}, "structure": {"method": "A learned potential's quench, relaxed in r²SCAN by VASP.", "cubic_cell_side_angstrom": 10.72, "positions_angstrom": {"Fe": [[8.34, 2.13, 0.69], [7.43, 7.44, 5.18], [5.31, 6.8, 0.5], [4.99, 8.3, 5.35], [5.14, 0.79, 7.87], [6.96, 2.75, 2.75], [5.78, 9.4, 1.47], [4.55, 4.91, 7.29], [3.46, 8.13, 1.84], [9.74, 6.26, 2.91], [8.86, 4.27, 1.69], [9.53, 9.19, 9.88], [5.72, 7.23, 3.0], [3.93, 2.89, 1.44], [5.07, 4.52, 3.09], [0.97, 7.64, 6.68], [10.58, 2.96, 0.47], [5.92, 3.27, 5.12], [10.4, 3.93, 6.02], [7.0, 1.69, 6.72], [10.58, 5.24, 10.09], [7.49, 10.0, 8.51], [5.91, 3.33, 8.26], [7.62, 1.07, 4.54], [1.6, 9.64, 2.62], [7.93, 8.42, 0.78], [3.96, 8.76, 10.36], [1.91, 4.19, 6.69], [6.44, 5.57, 9.18], [8.08, 7.92, 3.02], [9.12, 0.26, 7.08], [10.13, 5.59, 7.69], [9.0, 2.72, 7.52], [2.16, 6.77, 0.04], [5.52, 10.48, 9.95], [1.45, 1.97, 2.25], [8.0, 0.12, 2.38], [0.4, 10.01, 5.74], [1.26, 5.76, 4.83], [7.4, 5.35, 3.48], [8.55, 3.96, 9.58], [0.39, 3.36, 8.66], [7.92, 10.61, 0.05], [1.33, 7.17, 2.45], [10.48, 0.45, 0.91], [5.15, 0.34, 5.39], [2.39, 4.23, 2.98], [7.15, 1.72, 9.32], [9.48, 2.14, 2.79], [6.07, 1.29, 0.93], [9.47, 6.08, 5.3], [3.56, 4.49, 5.06], [2.09, 3.89, 0.02], [3.37, 6.9, 6.43], [7.73, 6.12, 0.79], [2.5, 8.31, 8.55], [4.37, 6.86, 8.88], [4.21, 4.67, 9.89], [4.52, 2.07, 9.98], [2.27, 0.55, 4.39], [6.48, 8.15, 9.64], [0.27, 7.5, 9.09], [6.92, 9.7, 6.3], [2.88, 2.96, 8.57], [1.52, 2.79, 4.77], [10.04, 9.05, 2.0], [10.55, 4.08, 3.61], [0.7, 5.06, 1.56], [4.08, 9.64, 3.57], [5.55, 5.87, 5.2], [10.0, 1.66, 5.31], [1.39, 9.16, 0.22], [8.85, 9.71, 4.76], [5.53, 0.84, 3.11], [3.82, 2.31, 3.73], [3.53, 6.52, 3.78], [6.54, 9.51, 3.89], [4.87, 9.11, 7.89], [1.57, 1.5, 10.15], [9.68, 1.31, 9.37], [8.56, 6.77, 9.24], [3.6, 5.52, 1.46], [8.38, 3.48, 4.69], [10.55, 0.19, 3.5], [6.24, 7.19, 7.28], [3.12, 0.04, 9.06], [1.11, 1.58, 7.09], [2.25, 8.36, 4.59], [10.55, 8.08, 4.32], [10.19, 7.15, 0.65]], "Ta": [[7.6, 4.95, 6.81], [6.29, 3.96, 0.5], [3.72, 2.25, 6.35], [3.48, 0.25, 1.18], [2.04, 5.62, 8.54], [2.92, 9.9, 6.49], [9.15, 8.2, 7.09], [0.62, 10.07, 8.41]]}}, "density": {"method": "The volume that VASP's r²SCAN gave after the learned potential's quench.", "known_error": "Against 31 measured amorphous metals it was 3% high on average, and its root-mean-square error in a change was 9%.", "g_per_cm3": 8.73}}